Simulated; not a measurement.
{"formula": "CaIrPdGa2", "space_group": "P4/nmm", "property": "plasma frequency and Fermi velocity", "method": {"name": "r²SCAN", "program": "The DFT code and BoltzTraP2 26.3.1", "known_error": "In our tests on 28 metals, its plasma frequencies missed the measured ones by 13% in the median and were mostly too high, most of all in the magnets Fe and FeSn, at 1.7 and 2.6 times the measured."}, "notes": ["BoltzTraP2 interpolated the bands from 126 irreducible k-points. The sums over the Fermi surface are at 300 K, without spin–orbit coupling. The plasma frequency is Drude's, unscreened. All electrons are taken to have one mean free path λ, which isn't calculated. Correlations that make electrons heavier are left out."], "values": {"plasma_frequency_eV": 4.45, "rms_fermi_velocity_1e5_m_per_s": 6.27, "resistivity_times_mean_free_path_1e-16_ohm_m2": 16.1, "lowest_plasma_frequency_eV": 4.2, "highest_plasma_frequency_eV": 4.57, "resistivity_times_mean_free_path_along_best_axis_1e-16_ohm_m2": 14.8, "resistivity_times_mean_free_path_along_worst_axis_1e-16_ohm_m2": 19.5}, "structure": {"origin_choice": 2, "cell": {"a": 4.185, "c": 10.488}, "sites": [["Ca", "2c", 0.25, 0.25, 0.259], ["Ir", "2c", 0.25, 0.25, 0.6342], ["Pd", "2a", 0.75, 0.25, 0], ["Ga", "2b", 0.75, 0.25, 0.5], ["Ga", "2c", 0.25, 0.25, 0.8666]], "relaxed_in": "r²SCAN", "starting_structure": "a calculated one from the Open Quantum Materials Database"}, "ground_state": {"method": "r²SCAN", "program": "dft", "energy_above_hull_meV_per_atom": 1, "magnetic_order": "none"}, "notes_on_the_results": {"notes": ["The plasma frequency is 4.57 eV in the ab plane and 4.20 along c, with a root mean square of 4.45. On their own k-mesh, these sums have 0.35 states per eV and atom at the Fermi level.", "The resistivity times λ is 14.8 × 10⁻¹⁶ Ω m² in the ab plane and 19.5 along c, with a harmonic mean of 16.1."]}, "run_times": {"this_property": ["r²SCAN single point with band energies (10 atoms, 256 k-points, bands at 50 k-points): 28 s on 4 vCPUs (AMD EPYC).", "r²SCAN single point with band energies, 2 runs (10 atoms, 256 k-points): 13 s (bands at 126 k-points) and 17 s (bands at 320 k-points) on 16 vCPUs (AMD EPYC).", "BoltzTraP2, band interpolation and Boltzmann transport, 2 runs (10 atoms, 10 bands): 6 s (126 irreducible k-points) and 7 s (50 irreducible k-points) on 4 vCPUs (AMD EPYC).", "Together these used 11 vCPU-minutes."]}}